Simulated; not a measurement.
{"formula": "C13H17N3O", "space_group": "Cc", "property": "spin–orbit splittings at the band edges", "method": {"name": "r²SCAN with spin–orbit coupling", "program": "dft", "known_error": "In our tests on 11 semiconductors with no atom heavier than tellurium, r²SCAN's split-off energies were typically 5% under the measured ones (in Carrier and Wei, arXiv:cond-mat/0403409), while its gaps are usually too narrow, and its spin splittings have had only one test against measurement (Sakano et al., arXiv:1205.3005)."}, "notes": ["The bands, and so the gap, were made self-consistent with spin–orbit coupling, with no atom moved.", "Coordinates of k are in the reciprocal axes of the conventional cell.", "The remaining notes are on the crystal's structure and ground state.", "In a crystal of molecules, the gap in r²SCAN+rVV10 was typically 35 to 45% narrower than by G₀W₀ in our tests."], "values": {"r²SCAN_gap_without_the_coupling_eV": 4.54, "r²SCAN_gap_with_the_coupling_eV": 4.54, "valence_top_at": "near k = (0, 0.5, 0)", "conduction_bottom_at": "zone-boundary point k = (1, 0, 0)", "valence_spin_splitting_meV": 0, "conduction_spin_splitting_meV": 0, "conduction_spin_splitting_coefficient_α_eV_Å": "under 0.05"}, "structure": {"cell": {"a": 15.325, "b": 9.556, "c": 7.873, "beta": 97.79}, "sites": [["C", "4a", 0, 0.0615, 0], ["C", "4a", 0.0513, 0.1967, 0.0447], ["C", "4a", 0.0612, 0.2968, 0.8915], ["C", "4a", 0.0968, 0.4256, 0.9959], ["C", "4a", 0.1165, 0.2467, 0.7705], ["C", "4a", 0.1435, 0.1598, 0.1358], ["C", "4a", 0.1924, 0.4061, 0.0741], ["C", "4a", 0.1986, 0.2859, 0.2032], ["C", "4a", 0.3646, 0.3319, 0.5803], ["C", "4a", 0.3747, 0.1, 0.7372], ["C", "4a", 0.3869, 0.1625, 0.9067], ["C", "4a", 0.402, 0.4178, 0.445], ["C", "4a", 0.4109, 0.8081, 0.1028], ["H", "4a", -0.0031, 0.3187, 0.8177], ["H", "4a", 0.0091, -0.0056, 0.1136], ["H", "4a", 0.0314, 0.0058, 0.9031], ["H", "4a", 0.085, 0.4773, 0.4238], ["H", "4a", 0.1361, 0.0887, 0.2415], ["H", "4a", 0.1767, 0.1004, 0.0441], ["H", "4a", 0.1751, 0.3222, 0.3207], ["H", "4a", 0.2163, 0.5033, 0.1371], ["H", "4a", 0.2327, 0.3858, 0.972], ["H", "4a", 0.267, 0.2538, 0.2371], ["H", "4a", 0.2942, 0.3123, 0.5469], ["H", "4a", 0.3041, 0.0834, 0.6988], ["H", "4a", 0.3735, 0.3883, 0.7023], ["H", "4a", 0.37, 0.4801, 0.9329], ["H", "4a", 0.3897, 0.366, 0.32], ["H", "4a", 0.3984, 0.1338, 0.4813], ["H", "4a", 0.4073, -0.0017, 0.7428], ["O", "4a", 0.0424, 0.4298, 0.1316], ["N", "4a", 0.006, 0.7102, 0.6545], ["N", "4a", 0.1599, 0.2058, 0.672], ["N", "4a", 0.3958, 0.212, 0.0418]], "relaxed_in": "r²SCAN+rVV10", "starting_structure": "a measured one from the Crystallography Open Database"}, "ground_state": {"method": "r²SCAN+rVV10", "program": "dft", "energy_above_hull_meV_per_atom": 228, "magnetic_order": "none"}, "notes_on_the_results": {"notes": ["Without the coupling, neither edge is a threefold level that lies clear of the other bands, so no split-off energy is given.", "Spins at the valence edge: the band's two branches lie within 1 meV of each other. The edge is a valley away from the k-points at which time reversal makes them meet, so it has no linear coefficient.", "Spins at the conduction edge: the band's two branches lie within 1 meV of each other. Near the zone-boundary point k = (1, 0, 0) they have no splitting that is linear in k, or one with a coefficient under 0.05 eV Å.", "The remaining notes are on the crystal's structure and ground state.", "Its volume ends 6% smaller than in the measured structure from which it began. The calculation leaves out thermal and zero-point expansion."]}, "run_times": {"this_property": ["r²SCAN single point, 2 runs (68 atoms): 11 s (24 k-points) and 17 s (72 k-points) on 16 vCPUs (AMD EPYC).", "r²SCAN single point with band energies, 2 runs (68 atoms, 24 k-points): 26 s (bands at 35 k-points) and 32 s (bands at 69 k-points) on 16 vCPUs (AMD EPYC).", "r²SCAN+SOC single point with band energies (68 atoms, 24 k-points, with a search for the band edges over many further k-points): 1.9 min on 16 vCPUs (AMD EPYC).", "Together these used 54 vCPU-minutes."]}}